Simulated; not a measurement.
{"step": "CH3C(CH)(CH3)NH2* → CH3C(CH)CH3* + NH2*", "face": "Cu(111)", "about": "Part of a network of reactions for the thermal atomic layer deposition of Cu on itself. The slab was cut from the crystal at rev-vdW-DF2's lattice (a = 3.608 Å), and is 6.2 Å thick, with its lowest 50% of atoms held. In rev-vdW-DF2's tests of this slab with Cl, CO and an adatom, a finer k-mesh than the energies' moved an energy of adsorption by up to 0.02 eV (1.4%), a wider cell (where the site was the same) by 0.03 eV (2.2%), and more held layers by 0.04 eV (3.0%), where the percentages are of those energies' mean size.", "method": "Plane-wave PAW DFT in our DFT code. rev-vdW-DF2 made the structures and vibrations, from starts that learned potentials proposed, and r²SCAN+rVV10, optB88-vdW and RPBE are single points on those structures. optB88-vdW is close kin to rev-vdW-DF2, so their agreement shows little, and RPBE has no dispersion, so it binds large fragments too weakly. A star marks what is adsorbed. Each fragment is alone in its cell on a clean face, where a film that grows is crowded and rough. Energies are electronic, with no zero-point energy unless they say so. The slab is Cu64, with its lowest 32 atoms held, in a cell of 0.90 nm² by 25 Å, with a dipole correction. Its k-mesh is 2×2 shifted for structures and 4×4 shifted for energies, which are extrapolated from a Gaussian smearing of 0.2 eV. Each energy had a search for lower electronic states. rev-vdW-DF2's also tested for a magnet, and the other methods have spin only where it found one. Wavenumbers are with the slab held still, so by the reduced mass the stretch of a bond to one of its atoms is too low, by up to about half where that atom is much the lighter. Reactants and products are each at their lowest found, and apart, from runs that aren't among those timed here. Atoms count as bonded within 1.22 times the sum of their covalent radii plus 0.1 Å, and hollows of different stacking aren't told apart.", "search": "The learned potential PET-MAD began 18 scans and 40 guesses with the bonds half made, and refined the lowest, which it also tried at 24 other places. Another learned potential climbed from 32 copies of the lowest tops. DFT tried 3 of the lowest paths, and a lower one may exist. Moves between sites and conformers are taken to be faster than the step. One calculator jumped between all these structures, which is the likely cause of any warning on its trajectory's energy.", "known_errors": ["Against 15 barriers of small molecules on Ru, Rh, Ir and NiAl, derived from measurements (three are those of functionals that match molecular beams, one of them RPBE), the mean absolute error was 0.41 eV (46% of the mean size) in rev-vdW-DF2, 0.50 (55%) in r²SCAN+rVV10, 0.35 (39%) in optB88-vdW and 0.16 (18%) in RPBE. On average rev-vdW-DF2 put the 7 from the gas 0.56 eV (77%) too low, the 5 splittings on the surface 0.29 eV (31%) too low and the 3 recombinations 0.28 eV (22%) too high. In rev-vdW-DF2, 29 differences between them of over 0.2 eV (0.87 on average) were 58% off, and 86% had the right sign. So rev-vdW-DF2 missed our pass mark (0.2 eV and 25%, with differences under 50% off and 85% right in sign). RPBE met it. Trends between faces are barely tested. No measured case had a halogen, a precursor or a large ligand, or was on Mo or a silicide.", "A random 162 steps were searched again on PET-MAD alone, about three times as hard and from another seed. In rev-vdW-DF2 its top was over 0.1 eV lower (about 14% of a typical barrier) in 24, and that much higher in 11. Only 10 of the lower ones were converged saddles that lead to the products, and those were at most 0.5 eV lower.", "As a test of the program alone, VASP made r²SCAN+rVV10 single points on the same structures for 1099 steps of smaller fragments without spin. Its barriers differed from our DFT code's by a mean 0.004 eV (0.6% of their mean size), and by at most 0.03."], "outcome": "The top is a saddle that was converged on DFT's forces, with a negative curvature along its mode. DFT relaxations from its two sides gave the structures before and after it. Those could stop at 0.05 eV/Å, so either may be a shelf and no true minimum.", "top_above_the_reactants_eV": {"rev-vdW-DF2": 1.17, "r²SCAN+rVV10": 1.2, "optB88-vdW": 1.11, "RPBE": 1.15, "range": "0.09 eV, 8% of their mean size (0.09 eV without RPBE)"}, "reaction_energy_eV": {"rev-vdW-DF2": 0.18, "r²SCAN+rVV10": 0.05, "optB88-vdW": 0.15, "RPBE": 0.09, "range": "0.13 eV, 111% of their mean size (0.13 eV without RPBE)", "signs": "agree"}, "rates": {"about": "By transition-state theory, at kT/h over the highest in free energy of the top and the two sides, with no tunnelling, diffusion or count of equivalent paths. Where two fragments meet, a constant is per site, and is to be multiplied by both coverages. The adsorbate's atoms vibrate harmonically on a rigid slab, with imaginary modes and those under 50 cm⁻¹ raised to that, which understates the entropy of what is loosely bound.", "°C": [200, 300, 400], "forward": {"rev-vdW-DF2_zero_point_change_to_the_top_eV": -0.14, "rev-vdW-DF2_prefactor_over_the_top_at_300_°C_per_s": "2.0e+13", "log10_rate_constant_per_s": {"rev-vdW-DF2": [2.1, 4.2, 5.6], "r²SCAN+rVV10": [1.8, 3.9, 5.4], "optB88-vdW": [2.8, 4.7, 6.1], "RPBE": [2.4, 4.4, 5.8], "range": [1.0, 0.8, 0.7], "range_without_RPBE": [1.0, 0.8, 0.7]}}, "backward": {"rev-vdW-DF2_zero_point_change_to_the_top_eV": -0.02, "rev-vdW-DF2_prefactor_over_the_top_at_300_°C_per_s": "1.6e+12", "log10_rate_constant_per_s": {"rev-vdW-DF2": [1.9, 3.7, 5.0], "r²SCAN+rVV10": [0.2, 2.3, 3.8], "optB88-vdW": [2.2, 3.9, 5.2], "RPBE": [1.2, 3.1, 4.5], "range": [2.0, 1.6, 1.4], "range_without_RPBE": [2.0, 1.6, 1.4]}}}, "in_rev-vdW-DF2": {"apart": {"CH3C(CH)(CH3)NH2*": "C to 3 Cu; N to 1 Cu", "CH3C(CH)CH3*": "C to 3 Cu", "NH2*": "N to 2 Cu"}, "along_the_path": {"before": {"eV_against_the_top_on_the_structures_mesh": -1.14, "parting_C3–N12_Å": 1.51, "bonded": "C to 2 Cu; N to 1 Cu"}, "top": {"eV_against_the_top_on_the_structures_mesh": 0.0, "parting_C3–N12_Å": 2.23, "bonded": "C to 2 Cu; N to 1 Cu"}, "after": {"eV_against_the_top_on_the_structures_mesh": -0.98, "parting_C3–N12_Å": 4.44, "bonded": "C to 3 Cu; N to 2 Cu"}}, "at_the_top": {"bonds_to_the_slab_Å": {"C1–Cu(s)": [2.0, 2.03], "N12–Cu(s)": [1.97]}, "own_bonds_Å": {"C1–C3": 1.43, "C3–C4": 1.5, "C3–C8": 1.51}, "bader_charge_e": -0.59, "bader_charges_e": {"C1": -0.42, "C3": 0.08, "C4": 0.03, "C8": 0.03, "N12": -0.97}, "work_function_eV": {"clean": 5.02, "with_it": 3.98}, "d_band_centre_of_the_bonded_atoms_when_clean_eV": -2.44, "largest_move_of_a_slab_atom_Å": 0.18, "wavenumbers_cm-1": "305i 49 82 102 163 203 216 228 263 281 365 397 436 465 539 643 710 742 805 896 968 1005 1025 1120 1263 1281 1339 1354 1386 1415 1432 1440 1470 2748 2840 2920 2938 2987 3000 3023 3295 3397", "structure_Å": "C1 0.00 0.00 1.58; H2 -0.99 0.41 1.92; C3 0.56 -0.74 2.66; C4 2.03 -0.66 2.97; H5 2.35 -1.40 3.72; H6 2.66 -0.79 2.07; H7 2.26 0.35 3.36; C8 -0.31 -0.96 3.88; H9 -1.35 -1.20 3.59; H10 0.07 -1.77 4.52; H11 -0.33 -0.04 4.48; N12 0.74 -2.87 2.03; H13 -0.16 -3.23 2.40; H14 1.47 -3.27 2.64; Cu(s) -0.28 -1.25 0.01; Cu(s) 1.02 0.95 0.15; Cu(s) 1.01 -3.45 0.17"}}, "run_times": ["a search for a fragment's poses with the learned potential PET-MAD (78 atoms): 636 s on 16 vCPUs (AMD EPYC).", "a search for a step's saddles with the learned potential PET-MAD (78 atoms): 1,477 s on 16 vCPUs (AMD EPYC).", "rev-vdW-DF2 search for a saddle and its ends in our DFT code, with the learned potential PET-MAD choosing the steps (78 atoms): 1,563 s on 16 vCPUs (Intel Xeon).", "rev-vdW-DF2 relaxation of a slab in our DFT code (64 atoms): 33 s on 16 vCPUs (AMD EPYC).", "rev-vdW-DF2 single point on a slab in our DFT code, with a search for lower electronic states, 3 runs (64 to 78 atoms): 22 to 614 s each on 16 vCPUs (AMD EPYC, Intel Xeon).", "r²SCAN+rVV10 single point on a slab in our DFT code, with a search for lower electronic states, 2 runs (64 to 78 atoms): 210 to 437 s each on 16 vCPUs (AMD EPYC, Intel Xeon).", "optB88-vdW single point on a slab in our DFT code, with a search for lower electronic states, 2 runs (64 to 78 atoms): 73 to 156 s each on 16 vCPUs (Intel Xeon).", "RPBE single point on a slab in our DFT code, with a search for lower electronic states, 2 runs (64 to 78 atoms): 50 to 275 s each on 16 vCPUs (AMD EPYC, Intel Xeon).", "searches for saddles and their ends with a learned potential, and not DFT (78 atoms): 19 s on one shared H100.", "rev-vdW-DF2 force constants of an adsorbate by finite differences in our DFT code, 3 runs (78 atoms): 301 to 597 s each on 16 vCPUs (AMD EPYC, Intel Xeon)."]}